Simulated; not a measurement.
{"formula": "MnPtGa", "space_group": "P6_3/mmc", "property": "relaxed structure and ground state", "method": {"name": "B3LYP", "program": "dft", "in_general": "The crystal is relaxed with density functional theory in a plane-wave PAW code, using B3LYP, a hybrid functional that was fitted to molecules, with a fifth of exact exchange, with spin. DFT starts from a learned potential's guess (PET-MAD or PET-OMat) where that lies near the starting structure, and from the starting structure too where the guess goes far. A few collinear magnetic orders are tried wherever a moment survives, and the relaxation keeps the starting symmetry unless such an order lowers it. All this is at 0 K, for perfectly ordered crystals, without zero-point energy, spin–orbit coupling, a Hubbard U or long-range dispersion forces. Here r²SCAN relaxes each crystal first and searches its magnetic orders. B3LYP then relaxes it again on a coarser k-mesh, and its energy is corrected to the usual mesh by the change that r²SCAN shows between the two. In HSE06, where we tested it, that leaves an error of about 2 meV per atom in an insulator, and up to 20 in a metal. Where both functionals give a crystal no moments and a gap of over 0.15 eV, and r²SCAN shows that the coarser mesh displaces its structure, that is corrected in the same way.", "caveats": ["In a magnetic alloy or element, B3LYP has several states of the d orbitals, and one of lower symmetry may lie below this one. In our tests in HSE06 one did in four of eight such metals, by 0.04 to 0.21 eV per atom. Opposed spins can themselves lower the symmetry and reach such a state, so the difference between the two orders may be off by as much."]}, "notes": ["In a magnetic alloy or element, B3LYP has several states of the d orbitals, and one of lower symmetry may lie below this one. In our tests in HSE06 one did in four of eight such metals, by 0.04 to 0.21 eV per atom. Opposed spins can themselves lower the symmetry and reach such a state, so the difference between the two orders may be off by as much.", "B3LYP began from r²SCAN's result, and ran on a coarser k-mesh. Its energy is corrected to the usual mesh by the change that r²SCAN shows between the two, which in a metal leaves it uncertain by 5 to 20 meV per atom."], "structure": {"cell": {"a": 4.403, "c": 5.775}, "sites": [["Mn", "2a", 0, 0, 0], ["Pt", "2c", "1/3", "2/3", 0.25], ["Ga", "2d", "1/3", "2/3", 0.75]], "relaxed_in": "B3LYP", "starting_structure": "a measured one from the Crystallography Open Database", "before_relaxation": {"space_group": "P6_3/mmc", "cell": {"a": 4.328, "c": 5.576}, "sites": [["Mn", "2a", 0, 0, 0], ["Pt", "2c", "1/3", "2/3", 0.25], ["Ga", "2d", "1/3", "2/3", 0.75]]}}, "values": {"volume_Å3_per_atom": 16.16, "density_g_per_cm3": 10.95, "formation_energy_eV_per_atom": -0.702, "band_gap_eV": 0.0, "magnetic_order": "ferromagnetic", "net_spin_moment_μB_per_formula_unit": 4.25, "largest_atomic_spin_moment_μB": 4.25}, "measured": ["Measured at an unlisted temperature: a = 4.328 Å and c = 5.576 Å (Journal of the Less-Common Metals 99, 125, 1984; COD 1523336). The relaxed volume is 7.2% larger."], "notes_on_the_results": {"notes": ["Relaxed MnPtGa: space group P6_3/mmc, 6 atoms in the primitive cell, 16.16 Å³ per atom, 10.95 g/cm³", "Neighbours: Mn has 2 Mn at 2.89 Å, 6 Pt at 2.92 Å and 6 Ga at 2.92 Å. Pt has 5 Ga (3 at 2.54 and 2 at 2.89 Å) and 6 Mn at 2.92 Å. Ga has 5 Pt (3 at 2.54 and 2 at 2.89 Å) and 6 Mn at 2.92 Å. The shortest Pt–Pt distance is 3.85 Å and Ga–Ga 3.85 Å.", "Formation energy: −0.702 eV per atom, from antiferromagnetic δ-Mn (space group Im-3m, not its usual form), fcc Pt (space group Fm-3m, ferromagnetic in the lowest state that our search found in B3LYP, unlike the real metal) and α-Ga (space group Cmce).", "Magnetism: undecided, since B3LYP can't rank its best parallel and opposed orders. The results here are for the one that is ferromagnetic, with a net moment of 4.25 μB per formula unit (μ₀M = 1.022 T). The moments within atomic spheres, whose radii are about 0.4 of each atom's shortest bond and so grow with it, are Mn 4.25, Pt 0.12, Ga −0.07 μB. r²SCAN searched the magnetic orders from seven collinear starts, and its best with opposed spins was then relaxed in B3LYP too. In B3LYP that lies 2.5 meV per Mn above parallel spins, give or take 60 on these k-meshes, which is too little to rank them. In r²SCAN itself, the best order with opposed spins lies 8.4 meV per Mn above parallel spins.", "r²SCAN had relaxed the crystal to 15.06 Å³ per atom.", "Band gap (B3LYP): none, so it is a metal."]}, "run_times": {"this_calculation": ["r²SCAN single point, 12 runs (spin-polarised): from 5 s (6 atoms, 448 k-points, light settings) to 20 s (24 atoms, 12 k-points) on 4 vCPUs (AMD EPYC), summing to 2.4 min.", "r²SCAN single point, 5 runs (spin-polarised): from 10 s (12 atoms, 480 k-points) to 1.9 min (24 atoms, 324 k-points) on 16 vCPUs, summing to 3.0 min.", "r²SCAN relaxation, 5 runs (spin-polarised): from 7 s (6 atoms, 1,296 k-points, 5 steps) to 44 s (24 atoms, 112 k-points, 5 steps) on 16 vCPUs, summing to 1.8 min.", "B3LYP single point, 4 runs (spin-polarised): from 12 s (6 atoms, 48 k-points) to 7.6 min (24 atoms, 12 k-points) on 16 vCPUs, summing to 14 min.", "B3LYP relaxation, 2 runs (spin-polarised): 65 s (6 atoms, 48 k-points, 5 steps) and 18 min (24 atoms, 12 k-points, 6 steps) on 16 vCPUs (AMD EPYC).", "Together these used 10 vCPU-hours."]}}